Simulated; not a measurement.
{"formula": "SrZnCr2O8", "space_group": "R-3", "property": "lattice thermal conductivity", "of": {"temperature_K": 300}, "method": {"name": "the phonons' Boltzmann equation with three-phonon, four-phonon and isotope scattering, and wave-like tunnelling between branches, on forces from r²SCAN", "program": "The DFT code, phono3py 4.13 and FourPhonon 1.3, with our own scripts for the force constants", "known_error": "In our test of r²SCAN near 300 K on 7 crystals with such strongly damped phonons, it was typically a factor of 1.4 from the measured value, and mostly too low."}, "notes": ["The crystal is taken as perfectly ordered, and any mixing of its elements on one kind of site, as in a solid solution, would usually lower the conductivity, and greatly if their masses differ widely.", "The conductivity is a mean over directions, for the perfect lattice as it is at 0 K, whether or not that survives to this temperature.", "The force constants were fitted to the forces in 118 randomly displaced supercells, with Born charges found by perturbation theory with r²SCAN.", "The strongest bonds set the cubic forces' share, which says little of a loosely held atom.", "The carriers' medians are weighted by the heat that each mode carries, and that of the free path needn't be the product of the other two. These medians follow whichever modes still carry the heat, so more scattering can raise them.", "Branches are counted from the lowest at each wavevector.", "The phonons' mesh has 729 wavevectors, and a listed mode's share of the heat is that of all its equivalent wavevectors together. The modes nearest Γ also stand for the longer waves that the mesh misses, so their shares, and those of the lowest frequencies, depend on the mesh. The four-phonon rates are sampled at random, so the lifetime and share of a mode that is scattered mostly that way can be far off.", "Tunnelling between branches is in the conductivity, and is left out of the shares of the heat and of the medians.", "An element's sites are numbered in the order in which the structure lists them.", "Wavevectors q are in the reciprocal axes of the conventional cell.", "The remaining notes are on the crystal's structure and ground state.", "In a chromate or an alkali metal's vanadate, the gap in r²SCAN can be too wide, as four were by 15 to 23% in our tests."], "caution": "Some of these results are doubtful; see the notes after them.", "values": {"conductivity_W_per_m_K": 1.3, "conductivity_by_axis_W_per_m_K": {"a": 1.4, "b": 1.4, "c": 1.1}, "isotopically_pure_conductivity_W_per_m_K": 1.3, "conductivity_in_100_nm_grains_W_per_m_K": 1.2, "conductivity_by_axis_within_one_100_nm_grain_W_per_m_K": {"a": 1.3, "b": 1.3, "c": 0.97}, "frequency_below_which_heat_is_carried_in_100_nm_grains_cm-1": {"50%": 60, "90%": 286}, "percent_of_heat_by_the_lowest_three_branches_in_100_nm_grains": 59, "lattice_thermal_diffusivity_mm2_per_s": 0.51, "isochoric_heat_capacity_MJ_per_m3_K": 2.45, "heat_carriers": {"median_free_path_nm": 5.9, "median_speed_km_per_s": 2.3, "median_lifetime_ps": 2.1, "percent_of_heat_capacity_that_carries_half_the_heat": 1.1}, "frequency_below_which_heat_is_carried_cm-1": {"50%": 52, "90%": 269}, "percent_of_heat_by_frequency_cm-1": {"0 to 50": 47, "50 to 100": 22, "100 to 150": 10, "150 to 200": 6, "200 to 250": 4, "250 to 300": 2, "300 to 350": 0, "350 to 400": 4, "over 400": 5}, "percent_of_heat_by_branch": {"1": 19, "2": 21, "3": 24, "4": 3, "5": 3, "6": 4, "7 to 36": 27}, "modes_that_carry_the_most_heat": [{"branch": 3, "at": "q = (1/9, 0, 0)", "equivalent_wavevectors": 6, "frequency_cm-1": 45, "speed_km_per_s": 4.9, "lifetime_ps": 5.0, "percent_of_heat": 6.5}, {"branch": 3, "at": "q = (0, 1/9, 1/3)", "equivalent_wavevectors": 6, "frequency_cm-1": 48, "speed_km_per_s": 4.5, "lifetime_ps": 5.1, "percent_of_heat": 4.4}, {"branch": 2, "at": "q = (1/9, 0, 0)", "equivalent_wavevectors": 6, "frequency_cm-1": 26, "speed_km_per_s": 3.1, "lifetime_ps": 7.5, "percent_of_heat": 3.8}, {"branch": 3, "at": "q = (0, 0, 1/3)", "equivalent_wavevectors": 2, "frequency_cm-1": 22, "speed_km_per_s": 4.2, "lifetime_ps": 17, "percent_of_heat": 3.0}, {"branch": 2, "at": "q = (1/9, 0, 1/3)", "equivalent_wavevectors": 6, "frequency_cm-1": 26, "speed_km_per_s": 2.5, "lifetime_ps": 11, "percent_of_heat": 3.0}, {"branch": 3, "at": "q = (1/9, 0, 1/3)", "equivalent_wavevectors": 6, "frequency_cm-1": 53, "speed_km_per_s": 4.8, "lifetime_ps": 2.7, "percent_of_heat": 2.8}, {"branch": 1, "at": "q = (1/9, 0, 1/3)", "equivalent_wavevectors": 6, "frequency_cm-1": 24, "speed_km_per_s": 2.2, "lifetime_ps": 12, "percent_of_heat": 2.5}, {"branch": 1, "at": "q = (1/9, 0, 0)", "equivalent_wavevectors": 6, "frequency_cm-1": 23, "speed_km_per_s": 2.8, "lifetime_ps": 6.0, "percent_of_heat": 2.5}], "heat_capacity_weighted_anharmonic_linewidth_percent_of_frequency": 6.1, "cubic_forces_at_classical_thermal_displacements_percent_of_harmonic": 14, "four_phonon_percent_of_heat_carrying_phonons_scattering": 18, "tunnelling_percent_of_conductivity": 31}, "structure": {"cell": {"a": 4.942, "c": 21.177}, "sites": [["Sr", "3a", 0, 0, 0], ["Zn", "3b", 0, 0, 0.5], ["Cr", "6c", 0, 0, 0.2468], ["O", "6c", 0, 0, 0.3241], ["O", "18f", 0.0033, 0.3198, 0.2246]], "relaxed_in": "r²SCAN", "starting_structure": "a calculated one from the Alexandria database"}, "ground_state": {"method": "r²SCAN", "program": "dft", "energy_above_hull_meV_per_atom": 55, "magnetic_order": "none"}, "notes_on_the_results": {"notes": ["The conductivity would be 18% higher without four-phonon scattering, and unchanged in the relaxation-time approximation.", "Our own correction for the longest sound waves, which phono3py's mesh samples poorly, gives 9% of the conductivity.", "The grains' walls are taken to scatter every phonon. The conductivity in grains includes 0.39 W/(m K) of tunnelling, which was calculated again with the walls' scattering added to the modes' widths. The values by axis within one grain include tunnelling.", "Tunnelling isn't calculated again for the mean values without four-phonon scattering and with one isotope of each element, but is held at 0.39 W/(m K).", "By the fitted force constants, the lowest optical mode at Γ is 83 cm⁻¹, moving the atoms mostly perpendicular to c, with 70% of its kinetic energy on Sr, 15% on O and 10% on Zn; and the lowest mode of the waves that double the cell, at q = (0, 1/2, 1), is 49 cm⁻¹, with 54% of its kinetic energy on Sr, 20% on O (10% on O2), 15% on Zn and 11% on Cr. A mode can be low because its atoms are heavy, so these shares needn't show which atom is held most loosely.", "At 300 K its phonons are strongly damped. Heat then also shifts their frequencies, which is left out, and can change the value by a third or more.", "A separate calculation of its harmonic spectrum, by frozen waves, found no imaginary mode at its own wavevectors."]}, "run_times": {"this_property": ["Drawing of randomly displaced supercells: 1 s on 4 vCPUs (AMD EPYC).", "r²SCAN single point, 82 runs: from 12 s (36 atoms, 2×2×2 k-mesh) to 28 s (48 atoms, 2×2×2 k-mesh) on 4 vCPUs (AMD EPYC), summing to 24 min.", "r²SCAN single point, 40 runs (60 atoms): from 5 s (6 k-points) to 16 s (2×2×2 k-mesh) on 16 vCPUs, summing to 6.2 min.", "r²SCAN DFPT permittivity and Born charges with their ground state (12 atoms, 108 k-points, further k-points of its own for the field's response): 11 s on 16 vCPUs (AMD EPYC).", "phono3py and FourPhonon, phonon Boltzmann transport with three-phonon scattering and randomly sampled four-phonon processes, after a fit of force constants to given forces (12 atoms, 729 three-phonon q-points): 4.5 min on 16 vCPUs (AMD EPYC).", "Together these used 4.5 vCPU-hours."]}}